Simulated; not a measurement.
{"step": "Si3H8* + Br* → SiH3SiH2SiH2* + HBr*", "face": "Mo₃Si(110)", "about": "Part of a network of reactions for the thermal atomic layer deposition of Mo3Si on itself. The slab was cut from the crystal at rev-vdW-DF2's lattice (a = 4.891 Å), and is 6.7 Å thick, with its lowest 44% of atoms held and Si outermost. In rev-vdW-DF2 it had the lowest surface energy of 15 endings of 5 low-index faces that aren't polar, each in its smallest cell, at chemical potentials midway between those of the film's equilibria with its two neighbouring solids. In rev-vdW-DF2's tests of this slab with Cl, CO and an adatom, a finer k-mesh than the energies' moved an energy of adsorption by up to 0.008 eV (0.5%), a wider cell (where the site was the same) by 0.005 eV (0.3%), and more held layers by 0.05 eV (3.1%), where the percentages are of those energies' mean size.", "method": "Plane-wave PAW DFT in our DFT code. rev-vdW-DF2 made the structures and vibrations, from starts that learned potentials proposed, and r²SCAN+rVV10, optB88-vdW and RPBE are single points on those structures. optB88-vdW is close kin to rev-vdW-DF2, so their agreement shows little, and RPBE has no dispersion, so it binds large fragments too weakly. A star marks what is adsorbed. Each fragment is alone in its cell on a clean face, where a film that grows is crowded and rough. Energies are electronic, with no zero-point energy unless they say so. The slab is Mo48Si24, with its lowest 32 atoms held, in a cell of 1.35 nm² by 25 Å, with a dipole correction. Its k-mesh is 2×2 shifted for structures and 3×3 shifted for energies, which are extrapolated from a Gaussian smearing of 0.2 eV. Each energy had a search for lower electronic states. rev-vdW-DF2's also tested for a magnet, and the other methods have spin only where it found one. Wavenumbers are with the slab held still, so by the reduced mass the stretch of a bond to one of its atoms is too low, by up to about half where that atom is much the lighter. Reactants and products are each at their lowest found, and apart, from runs that aren't among those timed here. For a metal complex that any cycle doses, a whole silane, H2, O2, O3 and N2O, that is only among the forms in which it lands from the gas. Atoms count as bonded within 1.22 times the sum of their covalent radii plus 0.1 Å, and hollows of different stacking aren't told apart.", "search": "The learned potential PET-MAD began 18 scans and 40 guesses with the bonds half made, and refined the lowest, which it also tried at 24 other places. Another learned potential climbed from 32 copies of the lowest tops. DFT tried 1 of the lowest paths, and a lower one may exist. Moves between sites and conformers are taken to be faster than the step. One calculator jumped between all these structures, which is the likely cause of any warning on its trajectory's energy.", "known_errors": ["Against 15 barriers of small molecules on Ru, Rh, Ir and NiAl, derived from measurements (three are those of functionals that match molecular beams, one of them RPBE), the mean absolute error was 0.41 eV (46% of the mean size) in rev-vdW-DF2, 0.50 (55%) in r²SCAN+rVV10, 0.35 (39%) in optB88-vdW and 0.16 (18%) in RPBE. On average rev-vdW-DF2 put the 7 from the gas 0.56 eV (77%) too low, the 5 splittings on the surface 0.29 eV (31%) too low and the 3 recombinations 0.28 eV (22%) too high. In rev-vdW-DF2, 29 differences between them of over 0.2 eV (0.87 on average) were 58% off, and 86% had the right sign. So rev-vdW-DF2 missed our pass mark (0.2 eV and 25%, with differences under 50% off and 85% right in sign). RPBE met it. Trends between faces are barely tested. No measured case had a halogen, a precursor or a large ligand, or was on Mo or a silicide.", "A random 162 steps were searched again on PET-MAD alone, about three times as hard and from another seed. In rev-vdW-DF2 its top was over 0.1 eV lower (about 14% of a typical barrier) in 24, and that much higher in 11. Only 10 of the lower ones were converged saddles that lead to the products, and those were at most 0.5 eV lower.", "As a test of the program alone, VASP made r²SCAN+rVV10 single points on the same structures for 1099 steps of smaller fragments without spin. Its barriers differed from our DFT code's by a mean 0.004 eV (0.6% of their mean size), and by at most 0.03."], "outcome": "The top is a saddle that was converged on DFT's forces, with a negative curvature along its mode. DFT relaxations from its two sides gave the structures before and after it. Those could stop at 0.05 eV/Å, so either may be a shelf and no true minimum.", "top_above_the_reactants_eV": {"rev-vdW-DF2": 1.04, "r²SCAN+rVV10": 1.05, "optB88-vdW": 1.11, "RPBE": 1.16, "range": "0.12 eV, 11% of their mean size (0.07 eV without RPBE)"}, "reaction_energy_eV": {"rev-vdW-DF2": 0.92, "r²SCAN+rVV10": 0.88, "optB88-vdW": 0.99, "RPBE": 0.82, "range": "0.17 eV, 19% of their mean size (0.11 eV without RPBE)", "signs": "agree"}, "rates": {"about": "By transition-state theory, at kT/h over the highest in free energy of the top and the two sides, with no tunnelling, diffusion or count of equivalent paths. Where two fragments meet, a constant is per site, and is to be multiplied by both coverages. The adsorbate's atoms vibrate harmonically on a rigid slab, with imaginary modes and those under 50 cm⁻¹ raised to that, which understates the entropy of what is loosely bound.", "°C": [200, 300, 400], "forward": {"rev-vdW-DF2_zero_point_change_to_the_top_eV": -0.1, "rev-vdW-DF2_prefactor_over_the_top_at_300_°C_per_s": "1.2e+12", "log10_rate_constant_per_s": {"rev-vdW-DF2": [2.0, 3.7, 5.0], "r²SCAN+rVV10": [1.9, 3.7, 5.0], "optB88-vdW": [1.2, 3.1, 4.5], "RPBE": [0.7, 2.7, 4.2], "range": [1.3, 1.0, 0.8], "range_without_RPBE": [0.8, 0.6, 0.5]}}, "backward": {"rev-vdW-DF2_zero_point_change_to_the_top_eV": -0.08, "rev-vdW-DF2_prefactor_over_the_top_at_300_°C_per_s": "1.7e+11", "log10_rate_constant_per_s": {"rev-vdW-DF2": [10.8, 10.8, 10.9], "r²SCAN+rVV10": [10.4, 10.5, 10.6], "optB88-vdW": [10.8, 10.8, 10.9], "RPBE": [8.5, 8.9, 9.2], "range": [2.3, 1.9, 1.7], "range_without_RPBE": [0.4, 0.3, 0.3]}}}, "in_rev-vdW-DF2": {"apart": {"Si3H8*": "Si to 1 Mo; H to 1 Mo (×3); Si to 2 Mo and 2 Si", "Br*": "Br to 1 Mo and 1 Si", "HBr*": "Br to 1 Mo", "SiH3SiH2SiH2*": "Si to 2 Mo and 1 Si; H to 1 Mo (×2); Si to 2 Mo and 2 Si"}, "along_the_path": {"before": {"eV_against_the_top_on_the_structures_mesh": -0.64, "parting_Si1–H2_Å": 1.65, "forming_H2–Br12_Å": 2.94, "bonded": "Si to 1 Mo and 1 Si; H to 1 Si; H to 1 Mo (×3); Si to 2 Mo and 1 Si; Br to 1 Mo"}, "top": {"eV_against_the_top_on_the_structures_mesh": 0.0, "parting_Si1–H2_Å": 2.21, "forming_H2–Br12_Å": 1.59, "bonded": "Si to 1 Mo and 1 Si; H to 1 Mo (×3); Si to 2 Mo and 1 Si; Br to 1 Mo"}, "after": {"eV_against_the_top_on_the_structures_mesh": 0.0, "parting_Si1–H2_Å": 2.46, "forming_H2–Br12_Å": 1.5, "bonded": "Si to 1 Mo and 1 Si; H to 1 Mo (×3); Si to 2 Mo and 1 Si; Br to 1 Mo"}}, "at_the_top": {"bonds_to_the_slab_Å": {"Si1–Si(s)": [2.35], "Si1–Mo(s)": [2.68], "H3–Mo(s)": [1.87], "Si8–Si(s)": [2.63], "Si8–Mo(s)": [2.64, 2.66], "H10–Mo(s)": [1.82], "H11–Mo(s)": [1.83], "Br12–Mo(s)": [2.87]}, "own_bonds_Å": {"Si1–H3": 1.65, "Si1–H4": 1.5, "Si1–Si5": 2.32, "Si5–H6": 1.5, "Si5–H7": 1.5, "Si5–Si8": 2.37, "Si8–H9": 1.51, "Si8–H10": 1.73, "Si8–H11": 1.73, "H2–Br12": 1.59}, "bader_charge_e": -0.63, "bader_charges_e": {"Si1": 0.98, "Si5": 1.37, "Si8": 1.25, "Br12": -0.26}, "work_function_eV": {"clean": 4.7, "with_it": 4.54}, "d_band_centre_of_the_bonded_atoms_when_clean_eV": -0.28, "largest_move_of_a_slab_atom_Å": 0.24, "wavenumbers_cm-1": "83i 52 73 84 101 154 171 188 240 271 360 400 417 438 466 489 562 575 587 598 618 659 707 726 877 900 981 1087 1295 1371 1460 1508 2023 2111 2117 2136", "structure_Å": "Si1 0.00 0.00 1.86; H2 0.21 -2.20 1.76; H3 -0.34 1.53 1.36; H4 -1.33 -0.50 2.32; Si5 1.77 0.10 3.35; H6 1.92 1.31 4.22; H7 1.76 -1.13 4.19; Si8 3.48 0.10 1.71; H9 4.74 0.43 2.48; H10 2.94 1.70 1.34; H11 3.90 -1.56 1.43; Br12 -0.51 -3.54 2.22; Mo(s) -0.28 1.26 -0.49; Si(s) 1.22 -0.87 0.04; Mo(s) 3.70 -1.49 -0.38; Mo(s) 2.93 1.51 -0.48; Si(s) 5.35 0.62 -0.08; Mo(s) -1.10 -4.16 -0.51"}}, "run_times": ["a search for a fragment's poses with the learned potential PET-MAD (83 atoms): 602 s on 16 vCPUs (AMD EPYC).", "a search for a step's saddles with the learned potential PET-MAD (84 atoms): 841 s on 16 vCPUs (AMD EPYC).", "rev-vdW-DF2 search for a saddle and its ends in our DFT code, with the learned potential PET-MAD choosing the steps (84 atoms): 429 s on 16 vCPUs (AMD EPYC).", "rev-vdW-DF2 relaxation of a slab in our DFT code (72 atoms): 31 s on 16 vCPUs (AMD EPYC).", "rev-vdW-DF2 single point on a slab in our DFT code, with a search for lower electronic states, 3 runs (72 to 84 atoms): 15 to 412 s each on 16 vCPUs (AMD EPYC, Intel Xeon).", "r²SCAN+rVV10 single point on a slab in our DFT code, with a search for lower electronic states, 2 runs (72 to 84 atoms): 108 to 136 s each on 16 vCPUs (AMD EPYC).", "optB88-vdW single point on a slab in our DFT code, with a search for lower electronic states, 2 runs (72 to 84 atoms): 43 to 73 s each on 16 vCPUs (AMD EPYC).", "RPBE single point on a slab in our DFT code, with a search for lower electronic states, 2 runs (72 to 84 atoms): 35 to 61 s each on 16 vCPUs (AMD EPYC, Intel Xeon).", "searches for saddles and their ends with a learned potential, and not DFT (84 atoms): 32 s on one shared H100.", "rev-vdW-DF2 force constants of an adsorbate by finite differences in our DFT code, 2 runs (84 atoms): 686 to 688 s each on 16 vCPUs (AMD EPYC)."]}